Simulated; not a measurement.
{"formula": "Ti5MoAl2", "space_group": "I4/mmm", "property": "relaxed structure and formation energy", "method": {"name": "r²SCAN", "program": "dft", "known_error": "On alloys and other crystals with few anions or none in our tests, it missed measured formation enthalpies by 0.05 eV per atom and volumes by 1.5% on average. Its competing phases and elements may have used any of our builds. Put on one zero, their energies agreed within 0.13 meV per atom in nine of ten, but about one magnetic run in fifty ended in another state."}, "notes": ["A learned potential took the relaxation's first steps, and DFT finished it. No distortion of lower symmetry was looked for, except any that an order of spins or orbitals brings, so the crystal may be unstable against one.", "The hull is built from a list of measured and predicted phases of these elements, in the same method. Most of those were relaxed by a learned potential and then loosely by DFT, which in a few left the potential's cell as it was.", "In our tests the cohesive energies of 22 transition metals missed by 0.4 eV per atom on average, and a compound carries its elements' errors in proportion.", "The states at the Fermi level are averaged over about 0.1 eV.", "A label such as Ti1 counts that element's sites, in the structure's order.", "The formation energy is relative to ω-Ti (lower in r²SCAN than its usual form), bcc Mo and fcc Al.", "Our list of phases has no other structure of this formula, so none was compared.", "r²SCAN can give a metal moments that are too large, or that the real one lacks, and can choose the wrong order."], "structure": {"cell": {"a": 4.624, "c": 12.293}, "sites": [["Ti", "2a", 0, 0, 0], ["Ti", "8g", 0, 0.5, 0.1202], ["Mo", "2b", 0, 0, 0.5], ["Al", "4e", 0, 0, 0.2515]], "relaxed_in": "r²SCAN", "before_relaxation": {"source": "a calculated one from the Alexandria database", "space_group": "I4/mmm", "cell": {"a": 4.628, "c": 12.264}, "sites": [["Ti", "2a", 0, 0, 0], ["Ti", "8g", 0, 0.5, 0.12], ["Mo", "2b", 0, 0, 0.5], ["Al", "4e", 0, 0, 0.2506]]}}, "values": {"formation_energy_eV_per_atom": -0.284, "energy_above_hull_meV_per_atom": 44, "cohesive_energy_eV_per_atom": 4.81, "band_gap_eV": 0.0, "states_at_fermi_level_per_eV_per_atom": 0.47, "unenhanced_sommerfeld_coefficient_mJ_per_K2_per_mol_of_atoms": 1.12, "density_g_per_cm3": 4.92, "volume_Å3_per_atom": 16.43, "magnetic_order": "antiferromagnetic", "kind_of_order_is_decided_in_this_method": true, "net_moment_μB_per_formula_unit": 0.0, "dimensions_of_bonding": 3, "is_polar": false, "nearest_neighbours_Å": {"Ti–Mo": 2.74, "Ti–Ti": 2.74, "Ti–Al": 2.8}, "neighbours": {"Ti1": "8 Ti at 2.74 Å, 2 Al at 3.09 Å and 4 Mo at 3.27 Å", "Ti2": "8 Ti at 2.74 to 3.27 Å, 2 Mo at 2.74 Å and 4 Al (2 at 2.80 and 2 at 2.82 Å)", "Mo": "12 Ti (8 at 2.74 and 4 at 3.27 Å) and 2 Al at 3.05 Å", "Al": "9 Ti (4 at 2.80, 4 at 2.82 and 1 at 3.09 Å), 1 Mo at 3.05 Å and 4 Al at 3.27 Å"}, "lowest_mixture_of_other_formulas": [{"formula": "Ti3Al", "space_group": "P6_3/mmc", "share_of_atoms": 0.5, "formation_energy_eV_per_atom": -0.296, "structure_is_from": "the Materials Project"}, {"formula": "Ti2MoAl", "space_group": "P4/mmm", "share_of_atoms": 0.5, "formation_energy_eV_per_atom": -0.36, "structure_is_from": "OQMD"}], "energy_above_that_mixture_meV_per_atom": 44}, "run_times": {"relaxation_and_ground_state": ["The learned potential PET-MAD, first guess at the structure, which DFT may not use (8 atoms): 12 s on 4 vCPUs (AMD EPYC).", "r²SCAN single point, 7 runs: from 6 s (8 atoms, 243 k-points, spin-polarised, light settings) to 39 s (8 atoms, 800 k-points, spin-polarised) on 4 vCPUs, summing to 2.0 min.", "r²SCAN single point, 4 runs (16 atoms, spin-polarised): from 14 s to 36 s (both of those: 128 k-points, light settings) on 16 vCPUs (Intel Xeon), summing to 99 s.", "r²SCAN relaxation, 2 runs (spin-polarised): 10 s (8 atoms, 288 k-points, 4 steps) and 22 s (16 atoms, 144 k-points, 5 steps) on 16 vCPUs (Intel Xeon).", "r²SCAN single point with band energies (16 atoms, 320 k-points, bands at 166 k-points, spin-polarised): 54 s on 16 vCPUs (Intel Xeon).", "Together these used 58 vCPU-minutes."]}}